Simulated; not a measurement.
{"formula": "RaSrSmCu3O6", "space_group": "P4mm", "property": "relaxed structure and formation energy", "method": {"name": "r²SCAN", "program": "our DFT code", "known_error": "On compounds of trivalent lanthanides with 4f in the core in our tests, it missed measured volumes by 1.5% and five formation enthalpies by 0.1 eV per atom on average."}, "notes": ["DFT took every step of the relaxation. No distortion of lower symmetry was looked for, except any that an order of spins or orbitals brings, so the crystal may be unstable against one.", "The hull is built from a list of measured and predicted phases of these elements, in the same method. Most of those were relaxed by a learned potential and then loosely by DFT, which in a few left the potential's cell as it was.", "A label such as Cu1 counts that element's sites, in the structure's order.", "Our list of phases has no other structure of this formula, so none was compared.", "Nearly all the compounds of Ra from which the hull is built are copies of like elements' compounds, so a missing competing phase is likelier than usual.", "Sm is calculated as trivalent, with its 4f electrons held in the core, so their moment and levels are left out. Its PAW file is pslibrary's, regenerated with an added f projector that was set by agreement with VASP.", "Radium has no stable isotope, so this crystal is radioactive.", "Without a U, r²SCAN can turn an insulating oxide or halide with moments into a metal.", "The runs with spin–orbit coupling and without it were VASP's, in r²SCAN, since our DFT code can't add it with our PAW files that hold 4f electrons in the core.", "r²SCAN can give a metal moments that are too large, or that the real one lacks, and can choose the wrong order."], "caution": "Some of these results are doubtful; see the notes after them.", "values": {"formation_energy_eV_per_atom": -2.076, "energy_above_hull_meV_per_atom": 17, "band_gap_eV": 0.0, "states_at_fermi_level_per_eV_per_atom": 0.12, "unenhanced_sommerfeld_coefficient_mJ_per_K2_per_mol_of_atoms": 0.29, "density_g_per_cm3": 7.01, "volume_Å3_per_atom": 14.81, "magnetic_order_without_4f_moments": "antiferromagnetic", "kind_of_order_is_decided_in_this_method": true, "net_moment_without_4f_moments_μB_per_formula_unit": 0.0, "dimensions_of_bonding": 3, "is_polar": true, "nearest_neighbours_Å": {"Cu–O": 1.79, "Sm–O": 2.43, "Sr–O": 2.75, "Ra–O": 2.79}, "neighbours": {"Ra": "8 O (4 at 2.79 and 4 at 3.03 Å)", "Sr": "8 O (4 at 2.75 and 4 at 2.76 Å)", "Sm": "8 O (4 at 2.43 and 4 at 2.45 Å) [SmO₈ cube]", "Cu1": "2 O at 1.79 and 1.80 Å (180° apart)", "Cu2": "5 O (4 at 1.94 and 1 at 2.25 Å) [CuO₅ square pyramid]", "Cu3": "4 O at 1.93 Å [CuO₄ square]", "O1": "1 Cu at 1.80 Å and 4 Ra at 2.79 Å", "O2": "2 Cu at 1.79 and 2.25 Å (180° apart) and 4 Sr at 2.76 Å", "O3": "2 Cu at 1.94 Å (169° apart), 2 Sm at 2.45 Å and 2 Sr at 2.75 Å", "O4": "2 Cu at 1.93 Å (172° apart), 2 Sm at 2.43 Å and 2 Ra at 3.03 Å"}, "shortest_distances_of_other_pairs_Å": {"Sm–Cu": 3.17, "Sr–Cu": 3.26, "Cu–Cu": 3.32, "Sr–Sm": 3.48, "Ra–Cu": 3.5, "Ra–Sm": 3.82, "Ra–Ra": 3.85, "Sr–Sr": 3.85, "Sm–Sm": 3.85}, "lowest_mixture_of_other_formulas": [{"formula": "Ra2SmCu3O6", "space_group": "P4/mmm", "share_of_atoms": 0.5, "formation_energy_eV_per_atom": -2.046, "structure_is_by_analogy": true}, {"formula": "SrCuO2", "space_group": "Cmcm", "share_of_atoms": 0.333, "formation_energy_eV_per_atom": -1.941, "structure_is_from": "the Materials Project"}, {"formula": "Sm2CuO4", "space_group": "I4/mmm", "share_of_atoms": 0.146, "formation_energy_eV_per_atom": -2.899, "structure_is_from": "the Materials Project"}, {"formula": "Cu", "share_of_atoms": 0.021}], "energy_above_that_mixture_meV_per_atom": 17}, "structure": {"cell": {"a": 3.855, "c": 11.962}, "sites": [["Ra", "1a", 0, 0, 0], ["Sr", "1a", 0, 0, 0.3893], ["Sm", "1a", 0, 0, 0.6806], ["Cu", "1b", 0.5, 0.5, 0.2009], ["Cu", "1b", 0.5, 0.5, 0.5386], ["Cu", "1b", 0.5, 0.5, 0.816], ["O", "1b", 0.5, 0.5, 0.0506], ["O", "1b", 0.5, 0.5, 0.3506], ["O", "2c", 0.5, 0, 0.5537], ["O", "2c", 0.5, 0, 0.8047]], "relaxed_in": "r²SCAN", "before_relaxation": {"source": "a guess, made by putting other elements into another crystal's structure, with its cell estimated from like compounds, by learned potentials and a fit to DFT's volumes", "space_group": "P4mm", "cell": {"a": 3.867, "c": 11.904}, "sites": [["Ra", "1a", 0, 0, 0], ["Sr", "1a", 0, 0, 0.3906], ["Sm", "1a", 0, 0, 0.6888], ["Cu", "1b", 0.5, 0.5, 0.1949], ["Cu", "1b", 0.5, 0.5, 0.5436], ["Cu", "1b", 0.5, 0.5, 0.8312], ["O", "1b", 0.5, 0.5, 0.0416], ["O", "1b", 0.5, 0.5, 0.3461], ["O", "2c", 0.5, 0, 0.5599], ["O", "2c", 0.5, 0, 0.8133]]}}, "notes_on_the_results": {"notes": ["The states at the Fermi level are averaged over about 0.1 eV. Its bands overlap so little that this average may be what gives it most of them, so they and the Sommerfeld coefficient are only rough.", "Through its 8 O, Ra shares faces with 4 Ra and 1 Sm, edges with 4 Cu, and corners with 4 Ra, 4 Sm and 4 Cu. Through its 8 O, Sr shares faces with 4 Sr, 1 Sm and 4 Cu, and corners with 4 Sr, 4 Sm and 4 Cu. Through its 8 O, Sm shares faces with 1 Ra and 1 Sr, edges with 4 Sm and 8 Cu, and corners with 4 Ra and 4 Sr. Through its 2 O, Cu1 shares corners with 4 Ra, 4 Sr and 1 Cu (Cu–O–Cu 180°). Through its 5 O, Cu2 shares faces with 4 Sr, edges with 4 Sm, and corners with 5 Cu (Cu–O–Cu 169 to 180°). Through its 4 O, Cu3 shares edges with 4 Ra and 4 Sm, and corners with 4 Cu (Cu–O–Cu 172°).", "The formation energy is relative to bcc Ra, fcc Sr (ferromagnetic in r²SCAN, unlike the real metal; the moments lower that metal by about 8 meV per Sr atom), rhombohedral Sm, fcc Cu and O₂ molecules.", "The relaxed crystal is itself among the listed phases, one built by analogy with a form of BaSrSmCu₃O₆.", "Holding 4f in the core leaves false steps in formation energy from one lanthanide to the next. In our tests against measurement, and relative to La₂O₃, the sesquioxides in plain r²SCAN are bound too weakly by 0.4 eV for each Pr, 0.25 for Nd and 0.1 for Sm, and too strongly by up to 0.1 for Tb to Er and 0.2 for Tm. Gd's and Lu's, with 4f in the valence, are 0.15 and 0.2 too weak on that scale. The steps are smaller in alloys. The energy above the hull mostly cancels these steps. r²SCAN binds monovalent Cu in oxides too weakly against divalent Cu and the metal, by about 0.1 eV for each Cu atom in our test against measurement. So it makes Cu₂O unstable against CuO and Cu, though the real one is stable. A frozen 4f shell overstates the lanthanides' contraction.", "Any gap is under 0.05 eV, as the valence and conduction bands touch or nearly do.", "Its bands and formation energy have no values with spin–orbit coupling, since the run with it ended with other moments than the run without, which may or may not be the coupling's doing. Those runs have no gap, with the coupling or without it."]}, "run_times": {"relaxation_and_ground_state": ["Our DFT code, r²SCAN single point, 11 runs: from 10 s (12 atoms, 128 k-points, light settings) to 68 s (24 atoms, 64 k-points, spin-polarised, light settings) on 4 vCPUs (AMD EPYC), summing to 6.5 min.", "Our DFT code, r²SCAN single point, 6 runs (spin-polarised): from 46 s (12 atoms, 486 k-points) to 2.5 min (48 atoms, 32 k-points, light settings) on 16 vCPUs, summing to 10 min.", "Our DFT code, r²SCAN relaxation, with its SCF unconverged (12 atoms, 196 k-points, spin-polarised): 5.0 min on 16 vCPUs (Intel Xeon).", "Our DFT code, r²SCAN relaxation, 3 runs (spin-polarised): from 4.0 min (12 atoms, 196 k-points, 6 steps) to 16 min (24 atoms, 100 k-points, 7 steps) on 16 vCPUs (Intel Xeon), summing to 31 min.", "Our DFT code, r²SCAN single point with band energies, 3 runs (24 atoms, 243 k-points, spin-polarised): from 2.3 min (bands at 7 k-points) to 7.1 min (bands at 224 k-points) on 16 vCPUs (Intel Xeon), summing to 13 min."]}}